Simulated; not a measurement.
{"subject": "Segregation of Cl in place of Ni to the coincidence interface of NiAl(110) with O-terminated α-quartz SiO2(0001)", "series": ["Guests in place of Ni at the coincidence interface of NiAl(110) with O-terminated α-quartz SiO2(0001), in which the guest changes", "Cl in place of Ni at the interfaces of NiAl (CsCl type), in which the other material or the faces that meet changes"], "method": "Plane-wave PAW r²SCAN, at a cutoff of 540 eV, with no spin–orbit coupling, zero-point energy or entropy. The periodic cell has 320 sites and one guest for every 1.74 nm² of the interface, 8.6 Å from its images. Its size is fixed, and its second interface, whose atoms are held, is 12.1 Å away across the NiAl. The learned potential PET-MAD proposed forms at the interface from 114 starts. r²SCAN relaxed 7 of those forms, mostly the likeliest to be lowest. The perfect crystal, in a cell of 128 sites, was searched likewise. Throughout, the perfect crystal included, the guest replaces one Ni atom. It may prefer another sort of site, which isn't compared here. A guest beside a vacancy wasn't tried, and a large one may lie lower there. Nor was it tried on the sites of the SiO2 or inside that, where it may lie lower. Relaxations ran to 0.015 eV/Å, looser than the program's default, on 2 k-points with a Gaussian smearing of 0.25 eV. Each energy is a single point on 14 k-points, at a smearing of 0.15 eV, with a search for lower electronic states, extrapolated to no smearing. In those the program solves a few k-points and interpolates to the rest, which isn't its default, and the search's trials take a coarser mesh. The other cells' meshes are about as dense. The other methods are such single points on r²SCAN's lowest structures, scaled to their own volume of NiAl: PBEsol (510 eV, lengths × 0.9993) and RPBE (510 eV, lengths × 1.0186). Neighbours are an element's atoms up to 1.25 times as far as its nearest. A segregation energy is a form's energy less that of the guest's lowest form in the perfect crystal, so a negative one means that the interface binds it. Whether the guest would dissolve or precipitate isn't tested.", "known_errors": "In our tests on 6 cases at interfaces, twice the area moved the lowest segregation energy by 0.04 eV on average (8% of the mean size, and at most 0.11 eV), and the change in the work of separation by 0.07 eV on average (8% of the mean size, and at most 0.18 eV). Harder searches on other potentials found a form over 0.05 eV lower, in the bulk or at the interface, in none of 20 random cases, and on the faces in 4 of 20. None of those tests had a compound wire or SiO2. ", "lab_check": "Too few measurements could be compared to pass or fail our segregation energies at interfaces. Against the only one, a loosely measured enthalpy at Al's interface with Al₂O₃, r²SCAN bound the guest too weakly, by 57% of the measured size.", "clean_interface": {"method": "r²SCAN", "surface_cells_of_wire_and_partner": [15, 8], "angle_between_their_shortest_lattice_vectors_deg": 30.0, "wire_strain_percent": 0, "partner_principal_strains_percent": [2.9, 0.8], "wire_thickness_A": 12.1, "partner_thickness_A": 10.9, "wire_atoms_in_a_full_layer": 30, "wire_atoms_added_at_the_interface": 4, "wires_outer_layers": [{"atoms": 5, "spacing_from_the_partners_first_layer_A": 0.46}, {"atoms": 29, "spacing_from_the_partners_first_layer_A": 2.39}], "pairs_across_the_interface": {"Al-O": {"shortest_A": 1.72, "within_2.24_A": {"pairs_per_nm2": 14.4, "mean_A": 1.88}}, "Al-Si": {"shortest_A": 2.82}, "Ni-O": {"shortest_A": 2.18, "within_2.28_A": {"pairs_per_nm2": 1.1, "mean_A": 2.21}}, "Ni-Si": {"shortest_A": 3.21}}, "work_of_separation_J_m2": 5.68, "parted_face": "The faces keep the interface's own arrangement or number of atoms, so they aren't both perfect.", "work_of_adhesion_against_a_perfect_face_J_m2": 5.0, "work_of_parting_one_layer_within_the_wire_J_m2": 3.37, "bonds_that_the_partners_bare_face_formed_A": {"O-O": [1.44, 1.61, 1.61, 1.61, 1.61, 1.62, 1.62]}, "partner": "Every layer of it has distorted, by 0.31 to 1.19 Å.", "found_by": "learned potentials' searches over translations and the number of the wire's formula units, with the lowest forms relaxed in r²SCAN. The orientation and termination were chosen, and the interface was kept sharp.", "antisites": "The clean interface already has Ni on sites of the crystal's Al (1.3 to 1.6 Å from the plane). Sites here are named by their atoms in the clean cell. So a guest or vacancy in such an atom's place is really on the other sublattice, and its binding includes that antisite's removal, while the other element in its place restores the crystal's order."}, "in_the_perfect_crystal": [{"form": "in place of Ni", "r²SCAN": {"site_without_the_guest": {"neighbours": "8 Al at a mean 2.48 Å and 6 Ni at a mean 2.86 Å", "Voronoi_volume_A3": 11.7}, "guest_to_neighbours_A": {"Al": [2.58, 2.58, 2.59, 2.59, 2.59, 2.59, 2.6, 2.6], "Ni": [2.97, 2.97, 2.98, 2.98, 2.99, 2.99]}, "guest_Voronoi_volume_A3": 13.3, "largest_move_of_the_host_A": 0.12, "guest_Bader_charge_e": -1.19}}], "at_the_interface": [{"form": "off its site, 0.4 Å from the plane, with one Ni site left empty 1.5 Å away", "such_places_per_nm2": 0.57, "r²SCAN": {"site_without_the_guest": {"neighbours": "5 Al at a mean 2.44 Å, 4 Ni at a mean 2.68 Å and 2 O at a mean 2.97 Å", "Voronoi_volume_A3": 14.7}, "guest_off_that_site_A": 1.52, "guest_to_neighbours_A": {"Ni": [2.25], "Al": [2.39, 2.84], "O": [2.86, 2.89, 2.94, 2.95, 3.41, 3.49]}, "guest_Voronoi_volume_A3": 19.2, "largest_move_of_the_host_A": 0.26, "guest_Bader_charge_e": -0.78, "segregation_energy_eV": -5.57}}, {"form": "off its site, 0.2 Å from the plane, towards the SiO2, with one Ni site left empty 2.3 Å away", "such_places_per_nm2": 0.57, "r²SCAN": {"site_without_the_guest": {"neighbours": "1 O at a mean 2.35 Å, 5 Al at a mean 2.46 Å and 5 Ni at a mean 2.73 Å", "Voronoi_volume_A3": 13.6}, "guest_off_that_site_A": 2.27, "guest_to_neighbours_A": {"Al": [2.19], "Ni": [2.25], "O": [2.88, 2.89, 2.91, 2.99, 3.35, 3.38]}, "guest_Voronoi_volume_A3": 18.9, "largest_move_of_the_host_A": 0.2, "guest_Bader_charge_e": -0.79, "segregation_energy_eV": -5.32}}, {"form": "in place of Ni, on the plane", "such_places_per_nm2": 0.57, "r²SCAN": {"site_without_the_guest": {"neighbours": "1 O at a mean 2.24 Å, 6 Al at a mean 2.52 Å and 3 Ni at a mean 2.77 Å", "Voronoi_volume_A3": 13.5}, "guest_off_that_site_A": 1.46, "guest_to_neighbours_A": {"Al": [2.21, 2.35], "O": [2.72, 2.92, 2.93, 2.95, 3.02, 3.04], "Si": [2.93, 3.48, 3.49]}, "guest_Voronoi_volume_A3": 18.5, "largest_move_of_the_host_A": 0.99, "guest_Bader_charge_e": -0.89, "segregation_energy_eV": -5.09}}, {"form": "off its site, on the plane, with one Ni site left empty 1.9 Å away", "such_places_per_nm2": 0.57, "r²SCAN": {"site_without_the_guest": {"neighbours": "6 Al at a mean 2.44 Å, 4 Ni at a mean 2.80 Å and 3 O at a mean 3.44 Å", "Voronoi_volume_A3": 14.9}, "guest_off_that_site_A": 1.89, "guest_to_neighbours_A": {"Al": [2.26, 2.79], "Ni": [2.38], "O": [2.95, 2.96, 3.01, 3.1, 3.2, 3.33, 3.58]}, "guest_Voronoi_volume_A3": 20.0, "largest_move_of_the_host_A": 0.78, "guest_Bader_charge_e": -0.82, "segregation_energy_eV": -5.08}}, {"form": "off its site, on the plane, with one Ni site left empty 2.1 Å away", "such_places_per_nm2": 0.57, "r²SCAN": {"site_without_the_guest": {"neighbours": "6 Al at a mean 2.50 Å, 5 Ni at a mean 2.76 Å and 3 O at a mean 3.28 Å", "Voronoi_volume_A3": 13.8}, "guest_off_that_site_A": 2.06, "guest_to_neighbours_A": {"Al": [2.19], "Ni": [2.34], "O": [2.72, 2.86, 3.03, 3.08, 3.21]}, "guest_Voronoi_volume_A3": 19.3, "largest_move_of_the_host_A": 0.67, "guest_Bader_charge_e": -0.78, "segregation_energy_eV": -4.99}}, {"form": "off its site, 0.2 Å from the plane, with one Ni site left empty 1.8 Å away", "such_places_per_nm2": 0.57, "r²SCAN": {"site_without_the_guest": {"neighbours": "5 Ni at a mean 2.43 Å and 5 Al at a mean 2.67 Å", "Voronoi_volume_A3": 14.8}, "guest_off_that_site_A": 1.76, "guest_to_neighbours_A": {"Ni": [2.17], "Al": [2.4], "O": [2.8, 2.95, 3.04, 3.06, 3.07, 3.1, 3.25]}, "guest_Voronoi_volume_A3": 18.6, "largest_move_of_the_host_A": 0.35, "guest_Bader_charge_e": -0.75, "segregation_energy_eV": -4.75}}, {"form": "in place of Ni, 0.2 Å from the plane (the roomiest site)", "such_places_per_nm2": 0.57, "r²SCAN": {"site_without_the_guest": {"neighbours": "6 Al at a mean 2.50 Å and 4 Ni at a mean 2.80 Å", "Voronoi_volume_A3": 15.5}, "guest_off_that_site_A": 1.39, "guest_to_neighbours_A": {"Al": [2.38, 2.77], "Ni": [2.46], "O": [2.93, 2.96, 3.09, 3.13, 3.18, 3.19], "Si": [3.16, 3.58]}, "guest_Voronoi_volume_A3": 19.0, "largest_move_of_the_host_A": 0.25, "guest_Bader_charge_e": -0.81, "segregation_energy_eV": -4.68}}], "lowest_form": {"segregation_energy_eV": {"r²SCAN": -5.57, "PBEsol": -4.94, "RPBE": -4.72}, "agreement": "The methods agree on the sign. In r²SCAN, PBEsol and RPBE the interface binds the guest. They span 0.85 eV, or 15% of the largest."}, "cohesion": {"method": "The cell is parted between its two materials by 13 Å of vacuum, with a dipole correction, and relaxed. The change in the work of separation is the guest's energy on the faces less that in its lowest form at the interface (Rice and Wang's measure), so a positive one strengthens it and a negative one embrittles it. This is ideal brittle parting, with no plasticity, and it matters only as far as the guest gathers there. r²SCAN relaxed 7 of the potential's forms on the faces. The two materials stay joined at the cell's second interface.", "lab_check": "This sort missed its lab check, of the sign of a guest's effect on adhesion. With the guest in the lowest form that counted on either face, r²SCAN (in some cases r²SCAN+rVV10) had the right sign in 12 of 13 cases where it lowers a measured adhesion, and in 6 of 11 where it raises one (3 of 11 before we found values on oxides' faces unsound, and stopped counting them). With the guest kept on the wire's face those were 9 of 13 and 9 of 11. Most of the measurements are loose, and a bare face can be far more reactive than a real one.", "doubts": ["The bare oxygen-rich face is far more reactive than a real one, and the lowest way of pairing its oxygens wasn't searched for.", "Some of these results are doubtful; see the notes after them."], "with_the_guest_on_the_face_of_the_wire": {"form": "in the outermost plane of the face of NiAl, with one Ni site left empty 2.5 Å away", "r²SCAN": {"site_without_the_guest": {"neighbours": "5 Al at a mean 2.38 Å and 5 Ni at a mean 2.67 Å", "Voronoi_volume_A3": 14.0}, "guest_off_that_site_A": 2.49, "guest_to_neighbours_A": {"Al": [2.44, 2.49], "Ni": [2.44]}, "largest_move_of_the_host_A": 2.24, "guest_Bader_charge_e": -0.86, "change_in_work_function_eV": 0.03, "segregation_energy_eV": -5.81}}, "with_the_guest_on_the_face_of_the_other_material": "No value is given. That parting may be the easier one.", "notes_on_the_results": {"doubts": ["A form on the faces that relaxed about 1.0 eV lower isn't counted, since in it the guest or a host's atom moved to the other element's site.", "A form on the faces that relaxed about 1.6 eV lower isn't counted, since in it the guest and another defect lie apart.", "In r²SCAN, PBEsol and RPBE, on the faces, the cell without the guest is magnetic, and the guest can change its moments.", "The clean NiAl parts more easily within itself, so this isn't where the joint would break, and its own atoms may also gain by staying on the other face.", "So its faces are metastable, and the value of a guest that disturbs them is unsure by up to about 1.0 eV."]}}, "structure": {"about": "The lowest form at the interface, relaxed in r²SCAN, in Å, from the guest outwards. The interface is normal to z.", "cell": [[8.591, 0.0, 0.0], [0.0, 20.248, 0.0], [-0.206, -1.118, 22.998]], "atoms": "Cl 0.00 0.00 0.00; Ni -0.46 1.82 -1.24; Al -0.52 -2.29 -0.43; Al -0.46 -0.19 -2.80; O -2.07 -1.85 0.67; O 2.39 1.38 0.88; O 1.16 -2.64 0.58; O -1.53 0.20 2.52; Al 2.35 1.89 -0.81; Si -2.64 -0.58 1.61; O -3.34 0.45 0.53; Si 1.72 2.15 2.10; O 1.01 1.13 3.15; Al 2.45 -2.38 -0.79; Al -0.50 3.50 0.55; Al 2.40 -0.31 -2.78; Ni 1.10 1.75 -3.08; Ni 0.91 -2.30 -2.77; Al -3.18 1.78 -0.73; Si -0.44 0.56 3.68; O 0.77 3.36 1.75; O -1.86 3.13 1.62; Ni -1.81 -2.29 -2.72; Ni -2.01 1.75 -3.09; Ni 3.98 -0.42 -0.93; Ni 1.00 3.83 -1.30; Al -3.28 -2.50 -0.66; Si 1.60 -3.28 2.07; O 2.37 -2.07 2.83; Al -3.24 -0.31 -2.87; Ni -1.96 3.73 -1.33; O -0.20 -0.81 4.49; O 0.21 -3.66 2.78; Ni 0.92 -4.41 -1.02; O -3.70 -1.30 2.63; Al -0.46 3.71 -3.11; Ni -1.80 -4.42 -1.04; Ni 0.99 -0.29 -4.85; Ni 3.86 1.63 -2.75; O -1.02 1.68 4.70; O 3.08 3.20 2.60; Al -0.44 -4.35 -2.92; Ni -1.87 -0.28 -4.93; Ni 3.90 -2.29 -2.80; Al -0.46 1.73 -5.04; Al -0.46 -2.28 -4.83; Al 2.46 3.75 -3.13; Ni 3.81 3.81 -1.14; Si 3.76 -1.86 3.65; Si -2.47 4.38 2.37; O 2.53 -4.56 1.99; Al 3.46 4.33 1.10; Al 2.38 -4.35 -2.89; Ni -0.58 5.71 -0.92; Si -0.82 -4.37 3.79; Al 2.40 -2.31 -4.82; Al 2.46 1.72 -5.04; Ni 3.81 -4.40 -1.04; Si -0.75 -1.88 5.57; Al -3.42 3.75 -3.15; O -1.19 -3.28 4.90; O -2.15 -4.78 2.96; O 3.55 -0.75 4.81; Al -3.29 -4.34 -2.88; Ni 3.84 -0.32 -4.86; O -1.26 5.48 2.66; O 3.79 1.86 4.61; O -3.20 3.87 3.73; Al -3.28 -2.31 -4.83; Al 2.25 5.84 -0.74; Al -3.37 1.72 -5.05; O 2.42 5.80 1.23; Ni 1.00 3.73 -5.11; O -0.36 4.25 4.78; Si -0.74 2.95 5.67; O -3.58 5.16 1.48; Al -0.39 -6.38 -0.85; Si 3.91 3.34 4.05; Ni 0.97 5.77 -2.95; Al -3.18 5.72 -0.64; Ni 0.96 -4.32 -4.90; Ni -1.92 3.77 -5.09; Si 3.64 0.62 5.63; O -2.09 -1.36 6.29; Ni -1.87 -4.34 -4.85; Al 3.01 -5.97 1.12; Ni -1.95 5.75 -3.03; O 4.08 -3.27 4.39; O 2.27 0.77 6.47; Ni 2.38 -6.41 -1.02; Si -0.34 5.64 4.02; O 0.42 -2.10 6.63; Al -0.46 -0.28 -7.02; Ni 0.94 -6.37 -2.97; O 1.15 6.06 3.56; O 0.55 2.73 6.62; Si -2.70 -6.22 2.48; Al -3.34 -6.38 -0.65; Al -0.97 7.11 1.01; O -3.76 -6.09 1.22; O -0.20 -5.69 4.51; Ni -1.89 -6.38 -2.93; Ni 0.93 -2.28 -6.85; Al 2.40 -0.28 -6.95; Ni 0.97 1.72 -7.09; O 3.25 4.44 5.01; Ni -1.84 -2.31 -6.85; Si 1.78 6.88 2.29; Ni 3.81 3.77 -5.21; Ni 3.82 5.81 -2.88; O -3.63 0.71 6.56; Ni -1.88 1.74 -7.11; O -2.10 3.19 6.52; Ni 3.86 -4.32 -4.86; O -1.52 -7.17 2.08; Al -0.46 5.78 -4.99; Al -3.29 -0.29 -6.98; Si -2.66 -0.29 7.36; O 0.62 7.66 1.54; O 2.44 -3.79 6.42; Si 1.64 1.88 7.46; Si 3.62 -4.38 5.49; Ni 0.88 7.86 -0.92; Al 2.39 5.79 -4.97; Ni 3.89 -6.35 -2.94; O 3.03 -5.73 4.76; Al -0.46 3.75 -7.12; Al -0.47 -6.38 -4.96; Ni -1.95 7.81 -1.08; Si 1.55 -2.90 7.44; Al -0.43 -4.34 -6.92; Ni 3.87 -2.31 -6.82; O -1.39 0.39 8.08; Ni 3.84 1.72 -7.13; Al -0.46 7.74 -2.92; O 2.69 -7.42 2.62; Al -3.36 5.80 -5.01; Al 2.41 -6.35 -4.92; Al 2.36 3.74 -7.17; O -1.03 6.80 4.90; Al 2.38 -4.33 -6.86; O -2.03 7.94 2.10; O 0.56 -8.45 1.22; Ni 0.90 -8.46 -0.94; O -3.53 -6.91 3.69; Ni -1.83 -8.34 -1.12; Al 2.38 7.80 -2.84; O 2.46 -1.75 8.15; Al -3.30 -6.37 -4.92; Al -3.31 3.74 -7.14; O -3.67 -4.77 6.36; Al -3.28 -4.33 -6.88; Ni 3.94 7.80 -1.02; Al -1.25 -8.64 1.21; Si -0.43 -6.84 5.62; O 2.88 7.92 2.85; O 0.92 1.30 8.77; Si 3.53 -7.11 4.08; Al -0.41 -8.41 -2.97; O 2.90 2.73 8.01; Al -3.34 7.80 -2.98; Si 3.80 5.78 5.77; Si -2.63 4.36 7.52; Ni 0.96 5.77 -7.01; Al 2.37 -8.34 -2.85; Ni 0.93 -0.29 -9.14; Ni 0.98 7.80 -4.89; O -3.57 -0.94 8.50; Si 1.84 -8.85 2.10; Al -0.44 1.73 -9.10; Ni -1.89 5.77 -7.01; Ni 3.86 -8.38 -1.05; O -3.52 5.41 6.68; Al -0.45 -2.32 -9.00; Al 2.38 -2.31 -8.75; O -1.73 -6.52 6.51; O -1.68 -4.42 8.12; Si -0.45 0.68 9.37; O -4.29 6.91 4.73; O 0.84 -3.82 8.56; Ni -1.80 -0.30 -9.25; Ni -1.89 7.83 -4.94; Ni 0.94 -6.37 -6.97; O 2.55 6.33 6.61; Al -3.34 -8.40 -2.93; Si -2.64 -5.48 7.37; Al 2.42 1.70 -9.11; O 0.89 -6.95 6.55; O -1.29 5.04 8.08; Ni -1.89 -6.39 -7.01; O -0.64 -8.30 4.94; Al -3.23 -2.34 -8.82; Ni 3.85 -0.32 -8.97; Ni 0.99 -8.38 -4.94; Ni 3.78 5.78 -7.01; Al -3.33 1.71 -9.14; Al -0.53 9.82 -1.00; Ni -1.89 -8.43 -4.93; Ni 3.77 7.81 -4.90; Si 3.81 -1.83 9.04; Si -0.83 8.05 5.89; Si 3.81 8.31 4.11; Si -2.49 9.40 2.45; Ni -1.78 -4.32 -8.89; Ni 0.98 -4.37 -9.03; Ni 0.87 3.78 -9.31; Al 2.49 9.80 -0.47; Ni -1.84 3.76 -9.24; Ni 3.90 -6.35 -6.91; O 1.29 -9.45 3.51; O -3.54 3.88 8.76; Si -0.58 -4.18 9.30; Ni 1.05 9.82 -2.81; O 2.74 -9.84 1.23; O 0.06 -0.54 10.31; O -1.22 -9.84 2.88; O -2.87 -9.89 1.19; O 0.26 7.65 7.00; O 3.46 -8.39 5.04; Ni 3.81 -8.36 -4.90; Al -3.25 9.89 -0.58; Ni -1.96 9.82 -2.94; Ni 3.78 -4.31 -8.77; Al -0.46 7.81 -6.97; Si -0.18 -9.62 4.15; Si 1.54 6.98 7.68; Si 3.78 3.06 9.33; O 1.09 5.82 8.71; O -4.30 -3.35 9.05; O -1.27 1.66 10.37; O -0.28 9.33 5.06; O -3.58 9.31 3.64; Ni 3.83 3.74 -9.18; Al 2.37 7.81 -6.99; O -1.08 -2.97 10.28; Al -0.50 5.83 -9.02; Si -0.35 5.40 9.34; O -2.25 8.42 6.56; Ni 3.82 9.84 -2.78; Al -0.46 -8.39 -6.97; Al -3.36 7.80 -6.94; Al -0.43 9.82 -4.90; Al 2.36 5.79 -9.03; O 3.06 9.18 5.25; Al -0.49 -6.38 -8.99; Ni 1.23 -2.43 -10.74; Al 2.46 -6.33 -8.81; O -3.45 -6.34 8.48; Al 2.41 -8.38 -6.94; O -0.09 4.15 10.35; Si 1.45 -8.04 7.61; Ni 1.07 1.74 -10.99; Al -3.37 5.79 -8.96; O 3.55 -1.21 10.56; Al 2.39 9.85 -4.86; O -4.16 1.89 10.27; Ni -1.88 1.60 -10.99; Al 2.48 -0.43 -11.08; Al -3.33 -8.39 -6.91; Ni -2.12 -2.43 -10.93; O 2.82 3.80 10.43; Ni 3.85 -2.40 -10.54; Al -3.30 -6.29 -9.03; Al -3.37 9.83 -4.91; O 2.74 -7.46 8.35; Al -3.40 -0.35 -11.09; O -0.41 -5.50 10.22; Al -0.63 -1.71 11.49; O 1.96 -9.40 6.88; Si 3.31 -9.67 6.03; Ni 3.78 1.84 -11.10; Al -0.52 -4.48 -11.05; O 2.28 8.18 8.46; Ni -3.33 -4.48 -10.64; O 0.24 -8.37 8.62; Al -4.14 -4.30 10.46; Ni 0.92 7.87 -9.07; O 3.26 -5.65 10.12; Ni -1.93 7.83 -9.00; Al 2.37 3.87 -11.20; Ni 1.00 9.84 -6.96; O -1.02 6.63 10.11; Al -0.49 4.00 -11.46; Ni -1.90 9.83 -6.91; Al -3.29 3.77 -11.18; Si 3.90 -6.93 9.32; Al 2.63 -4.45 -11.14; Ni 1.06 -8.38 -9.02; Ni -2.00 -8.36 -9.01; Si -2.90 9.39 7.67; Ni 0.91 6.04 -10.89; Ni 3.81 7.78 -9.01; Ni -2.09 5.89 -10.84; Ni 1.17 -6.39 -10.69; Ni 3.77 9.83 -6.90; O -3.93 -9.81 6.95; Ni 3.86 -8.33 -8.89; O -3.73 8.54 8.76; Ni 3.86 5.85 -10.88; Ni 3.66 -6.63 -10.78; Si 3.44 8.45 9.53; O 3.51 7.19 10.59; O -1.65 -10.14 8.43; Al -0.50 9.88 -8.88; Si -0.67 -9.40 9.46; Al 2.45 9.87 -9.04; Al -3.38 9.81 -8.83; Al -0.43 -8.30 -10.89; Al -0.65 8.00 -11.16; O -4.17 -8.03 10.37; Al 2.41 7.95 -11.07; O -1.61 -8.73 10.64; Al -3.46 8.01 -11.10; Al -3.01 -7.91 -11.48; Ni 0.81 9.82 -10.79; O 0.37 -10.18 10.49; Ni -1.99 10.00 -10.70; O 3.10 -10.45 10.34; Al 1.99 -9.58 11.47; Ni 4.22 10.49 -10.81"}, "run_times": ["relaxations with the learned potential PET-MAD, which propose the guest's sites, 3 runs (128 to 320 atoms): 73 to 2,918 s each on 16 vCPUs (AMD EPYC, Intel Xeon).", "r²SCAN relaxation, 4 runs (128 atoms): 140 to 288 s each on 8 vCPUs (AMD EPYC).", "r²SCAN single point, with a search for lower electronic states, in the DFT code, 2 runs (128 to 320 atoms): 41 to 98 s each on one H100.", "r²SCAN single point, with a search for lower electronic states, in the DFT code (128 atoms): 401 s on 16 vCPUs (Intel Xeon).", "PBEsol stresses of the perfect crystal, for its lattice, in the DFT code (2 atoms): 5 s on 16 vCPUs (AMD EPYC).", "PBEsol single point, with a search for lower electronic states, in the DFT code, 7 runs (128 to 320 atoms): 19 to 124 s each on one H200.", "RPBE stresses of the perfect crystal, for its lattice, in the DFT code (2 atoms): 7 s on 16 vCPUs (AMD EPYC).", "RPBE single point, with a search for lower electronic states, in the DFT code, 6 runs (128 to 320 atoms): 23 to 150 s each on one H200.", "RPBE single point, with a search for lower electronic states, in the DFT code (128 atoms): 23 s on one H100.", "r²SCAN relaxation, 20 runs (320 atoms): 15 to 150 s each on one H200.", "r²SCAN relaxation (320 atoms): 285 s on 16 vCPUs (AMD EPYC).", "r²SCAN relaxation, 5 runs (320 atoms): 23 to 164 s each on one H100.", "r²SCAN single point, with a search for lower electronic states, in the DFT code, 11 runs (320 atoms): 90 to 648 s each on one H200."]}